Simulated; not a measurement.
{"formula": "SrZnO2", "space_group": "Pnma", "property": "point defect", "of": {"defect": "N on O's site", "site": ["O", "4c", 0.2619, 0.25, 0.4585]}, "method": {"name": "HSE06 supercell at one k-point, with the atoms relaxed from where r²SCAN left them after a search in PBEsol, and corrected for its size, with r²SCAN's changes of energy in a larger supercell of 192 atoms", "program": "VASP 6.6.1, with our DFT code for the band gap and the permittivities, and pydefect 0.10.1 for the correction", "known_error": "Only two deep acceptors' levels were checked, which were 0.06 and 0.13 eV deeper than measured; those tests had no larger supercell and no relaxation in the hybrid."}, "notes": ["Each charge's spin was chosen at a k-point that splits degenerate levels, and in PBEsol unless another came close there, so a higher one may be the true one. Only the nearest neighbours are listed, so longer bonds may be left out. An element's sites are numbered in the order in which the structure lists them.", "The remaining notes are on the crystal's structure and ground state.", "The gap in r²SCAN is typically 20 to 30% too narrow, by our tests."], "caution": "Some of these results are doubtful; see the notes after them.", "values": {"host_band_gap_eV": 3.85, "stable_charges": [1, 0, -1], "transition_levels": [{"charges": "+1/0", "above_valence_band_eV": 0.68, "below_conduction_band_eV": 3.17}, {"charges": "0/-1", "above_valence_band_eV": 2.09, "below_conduction_band_eV": 1.75}], "capture_of_a_carrier": {"charge_before": -1, "captures": "hole", "zero_phonon_line_eV": 2.09, "relaxation_energy_eV": 0.89, "mean_phonon_energy_meV": 49, "huang_rhys_factor": 18.3, "classical_barrier_to_nonradiative_capture_eV": 0.41, "emission_peak_if_radiative_eV": 1.2, "emission_width_at_300_K_eV": 0.57}}, "structure": {"cell": {"a": 5.818, "b": 3.337, "c": 11.331}, "sites": [["Sr", "4c", 0.1924, 0.25, 0.131], ["Zn", "4c", 0.2934, 0.25, 0.8688], ["O", "4c", 0.0489, 0.25, 0.7418], ["O", "4c", 0.2619, 0.25, 0.4585]], "relaxed_in": "r²SCAN", "starting_structure": "a measured one from the Crystallography Open Database"}, "ground_state": {"method": "r²SCAN", "program": "our DFT code", "energy_above_hull_meV_per_atom": 0, "magnetic_order": "none"}, "notes_on_the_results": {"notes": ["Charges from +1 to −1 were calculated, in a supercell of 96 atoms whose images lie 11.6 Å apart. There, at one mean-value k-point, away from Γ, VASP relaxed 36 defect structures with PBEsol, and then, with r²SCAN, the best at each charge that the defect held. A relaxation stops, often at its first step in the second functional, once it is predicted to gain under 4 meV more in the first or 8 meV in the second, and that gain is counted. One that runs out of steps may have up to 50 meV left. The size correction (after Kumagai and Oba) uses a static permittivity of 12.0 to 15.2 by axis. Each of two sites of O had its own search through the charges. The numbers here are for the site O2, on which the defect costs least in r²SCAN, to within 0.05 eV, at a charge of 0.", "VASP then relaxed the perfect cell and three of the defect's structures in HSE06, on the same lattice. The perfect cell's atoms moved by up to 0.02 Å, which gained 0.03 eV, and the defect's structures were given the same moves beforehand. The valence-band top is the perfect cell's highest level, moved by r²SCAN's step from its k-point to the true top, and the gap of 3.8 eV is HSE06's by our DFT code.", "With r²SCAN, VASP also relaxed the states that are stable or nearly so in a larger supercell, of 192 atoms whose images lie 15.1 Å apart, and corrected them likewise. That changed their energies by −0.02 eV at +1, 0.00 eV at 0 and +0.01 eV at −1. HSE06 wasn't run in that cell, and its energies at those charges are given the same changes.", "As the Fermi level rises through the gap, the defect's charge goes from +1 to 0, then −1. (+1/0) lies 0.68 eV above the valence-band top and 3.17 eV below the conduction-band bottom. (0/−1) lies 2.09 eV above the valence-band top and 1.75 eV below the conduction-band bottom.", "Counting from the valence-band top, the study from r²SCAN's energies, in the same gap, has (+1/0) at 0.87 eV; (0/−1) at 2.12 eV.", "At a charge of −1, it has 2 Zn at 1.93 Å and 3 Sr at 2.51 to 2.71 Å, where O had 2 Zn at 1.98 Å and 3 Sr at 2.58 to 2.68 Å. At a charge of 0, with one unpaired electron and 86% of the atoms' spin on one N, it has 2 Zn at 1.99 Å and 3 Sr at 2.63 to 2.84 Å, where O had 2 Zn at 1.98 Å and 3 Sr at 2.58 to 2.68 Å. At a charge of +1, with two unpaired electrons and 78% of the atoms' spin on one N, it has 2 Zn at 2.04 Å and 3 Sr at 2.84 to 2.96 Å, where O had 2 Zn at 1.98 Å and 3 Sr at 2.58 to 2.68 Å, and lies 0.3 Å off the site.", "The defect's own relaxation in HSE06 gained 0.07 eV at +1, 0.01 eV at 0 and 0.01 eV at −1.", "At a charge of −1 the defect can capture a hole from the valence-band top, which frees 2.09 eV. The atoms then move, by 2.3 amu^½ Å in mass-weighted distance, and give 0.89 eV to phonons, so the emission peaks at 1.20 eV. Of that relaxation, 0.33 eV is the correction for the cell's size, mostly for the ions' polarisation beyond it. The motion and its forces are only those within the cell. By the forces that set off that motion, the phonons' mean energy is 49 meV, and so the Huang–Rhys factor is 18. That makes the band 0.49 eV wide at half its height in the cold, and 0.57 eV at 300 K. The two states' parabolas cross 0.41 eV up, which is the classical barrier to capture without light. Any error in HSE06's gap passes into these energies. Stiff modes rule the phonons' mean energy, so the Huang–Rhys factor is a lower bound. In our one test, HSE06 put the emission of C in GaN 0.6 eV too low.", "The levels on the other site are only for information, and are from r²SCAN's energies in the first supercell, counted from HSE06's valence-band top. On O1 it costs 0.35 eV more in mid-gap, and has (+1/0) at 0.95 eV; (0/−1) at 2.23 eV.", "HSE06 often makes so wide a gap too narrow, by a few tenths of an eV or, in the widest, by over 2 eV, so levels may lie further from one edge or both than is given, and one just inside the true gap may be missed.", "The remaining notes are on the crystal's structure and ground state.", "Learned potentials relaxed some other structures of this formula and put them higher, and DFT didn't calculate them, so one may still be lower."]}, "run_times": {"this_property": ["Our DFT code, r²SCAN single point (16 atoms, 40 k-points): 11 s on 4 vCPUs (Intel Xeon 6975P-C).", "Our DFT code, HSE06 single point with band energies (16 atoms, 40 k-points, bands at 3 k-points): 47 s on 16 vCPUs (AMD EPYC 9R45).", "Our DFT code, r²SCAN single point with band energies (16 atoms, 135 k-points, bands at 4 k-points): 17 s on 4 vCPUs (Intel Xeon 6975P-C).", "Our DFT code, r²SCAN DFPT Γ-point phonons, permittivity and Born charges with their ground state (16 atoms, 64 k-points, further k-points of its own for the field's response): 5 s on one H100 GPU.", "pydefect, finite-size charge corrections, 39 runs: 2 to 4 s each on 4 vCPUs, summing to 90 s.", "Its runs, timed or not, include those on the perfect crystal, and the semilocal search for the defect's structures."]}}